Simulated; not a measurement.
{"material": "amorphous SiO₂/largely crystalline HfO₂ with an oxide layer of Tb", "family": "dipole layers between amorphous silica and largely crystalline hafnia", "design": {"dopant": "Tb", "codopant": null, "share": 50}, "added_cations_1e14_per_cm2": {"Tb": 7.26}, "method": "Learned potentials made this structure. NEP89 quenched the two films, and PET-MAD relaxed them, and then, with every mass set to 25 u, melted the middle of the stack at 5000 K, held it at 3200 K for 4.5 ps, cooled it to 1400 K in 9 ps and then to 100 K, and relaxed it. r²SCAN in our DFT code at 500 eV (PAW, Γ point, dipole correction) then relaxed it for up to 12 steps, towards 0.12 eV/Å. Atoms tagged 0 stayed where the potentials put them, and those tagged 2 moved as one body. The undoped stacks' and crystalline oxides' values were calculated beforehand in our DFT code, with the same PAW files. A threshold shift is the vacuum step of a blank, which is the same stack with a layer of HfO₂, less this stack's. The learned potential is poor for open 4f shells, so it melted Y in place of Tb, and only the DFT relaxation tells the two apart. There Tb is trivalent, with its 4f electrons held in the core, so their levels are left out of the gap.", "check_against_measurements": "This method missed its check: for six elements, differences between mean shifts were 0.32 V off, where 0.25 was allowed and predicting no change gives 0.44. That supports a large change's direction, and not its size. The other quantities are unchecked. No measured shift was compared for Tb.", "limits": "There is no silicon channel, gate metal or fixed charge, and the layer was put at the interface by hand. The potentials have no explicit long-range electrostatics. PET-MAD's energies favour large dipoles more than r²SCAN's do, so it probably exaggerates differences between layers. The slab's free faces can set its gap. The melt's height is fixed by an assumed volume for each oxide, which the added thickness mostly repeats.", "note": "This is one small glass. Its step scatters from glass to glass by 0.6 to 1.2 V, depending on the layer, so only the mean of many is a prediction. A state's shares are as our DFT code divides it among the atoms, and another division would give other shares.", "caution": "Some of these results are doubtful; see the notes after them.", "zero_of_the_shifts": "The blank only adds HfO₂ to HfO₂, which should shift nothing, yet its vacuum step lies 0.26 ± 0.05 V from that of the stack with no layer, for an unknown cause. So the zero of these shifts is unsure by about that much, and those from the blank were mostly more negative than the measured ones.", "threshold_shift_of_all_cells_V": {"mean": -0.387, "standard_error": 0.08, "cells": 128, "mean_from_the_stack_with_no_layer": -0.123}, "r2SCAN": {"vacuum_step_hafnia_less_silica_eV": -0.626, "slab_gap_eV": 4.258, "highest_filled_state_shares": {"Si": 0.0, "O": 0.95, "Hf": 0.05, "Tb": 0.0}, "lowest_empty_state_shares": {"Si": 0.14, "O": 0.61, "Hf": 0.01, "Tb": 0.24}, "threshold_shift_V": -1.215, "largest_force_left_eV_per_angstrom": 0.118, "dopants": {"Tb": {"effective_coordination_number": 5.41, "oxygen_bond_angstrom": 2.267, "share_of_its_oxygens_on_Si": 0.54, "share_of_its_oxygens_on_Hf": 0.57}}, "Si_O_Si_bridges": 40, "oxygens_on_one_Si": 16, "O_O_bonds": 0}, "structure_from_the_learned_potentials": {"cell_angstrom": [10.5, 10.5, 29.0], "elements": "Si O O O O Si Si O O O Si O Si O O Si Si O Si Si O O O O O O O Si O O Si O O O O O O O Si O Si Si O O Si O Si O O O O Si O O O O Si O O O Si O O Si O O Si O O Si Si Si O O O O Hf O O Hf Hf O O O O O Hf O O O O O Hf O O O Hf O O O O O O Hf O O Hf Hf Hf O O O O O Hf O O Hf Hf Hf O O Hf O O Hf O O O O Hf Hf O O Hf O Hf O Hf Hf O Hf Hf O Tb Tb O Tb O O Tb O Tb Tb O O Tb O O O O Tb O O", "tags": "11111010010010001101010101001101001111001001101010010010000111100101101111211121121112111212112221221111212212122111111222222121212211222212222211111111111111111111", "positions_angstrom": [[9.722, 4.166, 13.746], [5.328, 7.31, 11.775], [2.788, 8.411, 11.095], [8.3, 9.568, 12.388], [2.323, 7.95, 17.268], [1.683, 9.349, 5.796], [9.193, 6.862, 9.481], [3.358, 4.165, 8.392], [4.925, 0.256, 5.554], [8.722, 8.218, 10.256], [9.61, 0.079, 5.98], [5.833, 0.377, 8.02], [3.559, 1.678, 11.363], [0.012, 7.313, 8.672], [5.95, 8.423, 5.224], [5.747, 9.278, 8.29], [8.675, 1.973, 9.854], [0.153, 4.078, 12.286], [7.364, 8.308, 6.068], [6.393, 2.258, 12.153], [2.105, 6.207, 7.64], [6.881, 1.511, 13.565], [8.967, 1.576, 5.802], [7.145, 10.34, 15.742], [4.511, 8.769, 7.345], [5.561, 9.061, 9.826], [7.072, 8.589, 7.652], [4.584, 9.181, 5.751], [9.142, 0.433, 10.212], [2.643, 0.371, 11.714], [1.116, 0.447, 8.101], [5.88, 3.705, 12.562], [8.209, 4.13, 6.493], [3.106, 8.949, 5.073], [10.122, 10.494, 15.888], [2.72, 5.282, 15.001], [7.494, 2.262, 10.951], [5.169, 1.254, 11.624], [8.014, 2.541, 6.724], [8.266, 6.064, 8.393], [9.282, 9.552, 11.11], [0.682, 6.831, 7.268], [0.907, 7.991, 6.19], [0.334, 9.348, 11.603], [3.757, 7.134, 11.377], [1.533, 2.036, 8.086], [6.098, 0.396, 14.636], [8.243, 2.182, 8.296], [1.363, 4.93, 9.91], [2.145, 10.183, 7.108], [6.48, 2.259, 6.317], [1.811, 9.7, 10.976], [10.131, 0.107, 7.538], [10.202, 5.732, 6.612], [8.159, 4.318, 13.58], [7.892, 6.78, 5.899], [8.597, 5.654, 6.843], [3.987, 2.076, 7.126], [8.492, 9.428, 5.661], [9.454, 5.721, 10.644], [0.016, 4.438, 10.691], [3.632, 6.257, 10.005], [9.858, 3.086, 10.058], [5.31, 1.259, 6.758], [0.48, 10.253, 5.102], [3.493, 1.986, 9.777], [3.064, 2.584, 8.324], [1.417, 10.243, 9.514], [3.194, 6.437, 12.764], [2.675, 5.5, 8.959], [3.775, 6.244, 14.282], [3.697, 8.517, 16.597], [8.961, 10.027, 18.327], [5.265, 3.334, 19.25], [1.977, 9.328, 22.113], [0.343, 7.896, 19.072], [6.942, 9.532, 17.94], [0.303, 5.49, 20.299], [8.976, 9.328, 22.112], [3.606, 1.422, 16.774], [1.972, 6.832, 19.784], [3.728, 9.001, 23.926], [3.505, 10.028, 16.168], [5.251, 5.531, 14.332], [1.497, 0.476, 17.808], [1.973, 1.355, 21.912], [0.325, 9.283, 17.505], [3.684, 5.398, 20.239], [3.601, 7.975, 19.884], [5.476, 4.076, 22.112], [7.582, 2.59, 19.532], [8.977, 4.079, 22.115], [5.286, 6.968, 19.835], [5.479, 0.616, 18.001], [3.726, 1.308, 23.866], [0.225, 6.561, 23.876], [3.728, 10.44, 22.395], [1.933, 5.386, 18.293], [7.227, 6.559, 23.871], [1.978, 4.079, 22.11], [8.964, 5.139, 18.433], [7.215, 0.174, 20.176], [3.766, 0.531, 20.261], [5.632, 1.448, 19.811], [0.229, 3.75, 23.925], [6.905, 8.111, 19.435], [5.476, 7.855, 23.502], [0.226, 10.442, 22.396], [0.218, 1.859, 16.248], [7.225, 3.75, 23.927], [5.088, 1.481, 15.296], [0.226, 9.003, 23.925], [8.974, 1.356, 21.915], [0.266, 0.032, 20.282], [3.774, 4.324, 18.342], [5.356, 5.745, 18.166], [5.139, 8.332, 17.368], [7.061, 4.3, 18.615], [0.134, 4.062, 18.703], [8.976, 7.856, 23.502], [8.978, 6.607, 21.918], [3.728, 6.559, 23.874], [5.476, 2.604, 23.501], [5.474, 1.354, 21.915], [0.226, 1.309, 23.868], [1.885, 1.196, 19.788], [7.225, 9.001, 23.926], [10.39, 7.924, 16.092], [5.474, 6.602, 21.918], [0.365, 2.584, 20.024], [8.976, 2.604, 23.501], [1.976, 7.856, 23.506], [9.609, 2.217, 17.904], [7.067, 5.533, 20.243], [0.227, 5.194, 22.403], [5.477, 9.326, 22.11], [3.727, 5.193, 22.4], [7.227, 1.308, 23.872], [9.1, 1.179, 19.646], [7.227, 5.191, 22.4], [1.975, 6.607, 21.921], [1.977, 2.604, 23.498], [7.228, 10.442, 22.398], [3.726, 3.75, 23.926], [6.825, 5.833, 12.72], [6.002, 3.469, 15.015], [10.222, 2.743, 14.417], [8.9, 6.956, 19.725], [0.058, 5.332, 14.437], [2.814, 2.53, 18.508], [1.916, 3.502, 13.948], [3.099, 2.846, 12.333], [6.313, 6.698, 16.153], [6.132, 9.424, 11.813], [7.013, 4.522, 16.568], [7.425, 7.203, 14.211], [1.027, 6.081, 16.229], [7.798, 8.05, 16.868], [2.139, 1.965, 15.503], [5.451, 9.744, 13.77], [0.612, 3.916, 16.757], [8.713, 8.853, 14.964], [4.312, 3.481, 16.581], [4.007, 7.535, 15.247]]}, "structure_after_r2SCAN": {"cell_angstrom": [10.5, 10.5, 29.0], "elements": "Si O O O O Si Si O O O Si O Si O O Si Si O Si Si O O O O O O O Si O O Si O O O O O O O Si O Si Si O O Si O Si O O O O Si O O O O Si O O O Si O O Si O O Si O O Si Si Si O O O O Hf O O Hf Hf O O O O O Hf O O O O O Hf O O O Hf O O O O O O Hf O O Hf Hf Hf O O O O O Hf O O Hf Hf Hf O O Hf O O Hf O O O O Hf Hf O O Hf O Hf O Hf Hf O Hf Hf O Tb Tb O Tb O O Tb O Tb Tb O O Tb O O O O Tb O O", "tags": "11111010010010001101010101001101001111001001101010010010000111100101101111211121121112111212112221221111212212122111111222222121212211222212222211111111111111111111", "positions_angstrom": [[9.741, 4.306, 13.639], [5.312, 7.373, 11.714], [2.821, 8.479, 10.993], [8.376, 9.716, 12.35], [2.356, 8.165, 16.976], [1.683, 9.349, 5.796], [9.182, 6.901, 9.47], [3.358, 4.165, 8.392], [4.925, 0.256, 5.554], [8.733, 8.264, 10.258], [9.61, 0.079, 5.98], [5.833, 0.377, 8.02], [3.584, 1.722, 11.339], [0.012, 7.313, 8.672], [5.95, 8.423, 5.224], [5.747, 9.278, 8.29], [8.728, 2.0, 9.822], [0.166, 4.133, 12.195], [7.364, 8.308, 6.068], [6.412, 2.335, 12.037], [2.105, 6.207, 7.64], [6.947, 1.624, 13.436], [8.967, 1.576, 5.802], [7.187, 10.596, 15.63], [4.511, 8.769, 7.345], [5.591, 9.077, 9.824], [7.072, 8.589, 7.652], [4.584, 9.181, 5.751], [9.235, 0.477, 10.162], [2.66, 0.425, 11.718], [1.116, 0.447, 8.101], [5.927, 3.808, 12.372], [8.209, 4.13, 6.493], [3.106, 8.949, 5.073], [10.151, 10.718, 15.667], [2.777, 5.499, 14.939], [7.529, 2.286, 10.867], [5.19, 1.305, 11.576], [8.014, 2.541, 6.724], [8.266, 6.064, 8.393], [9.346, 9.615, 11.079], [0.682, 6.831, 7.268], [0.907, 7.991, 6.19], [0.377, 9.369, 11.595], [3.762, 7.198, 11.282], [1.533, 2.036, 8.086], [6.122, 0.58, 14.517], [8.243, 2.182, 8.296], [1.357, 4.986, 9.881], [2.145, 10.183, 7.108], [6.48, 2.259, 6.317], [1.841, 9.758, 10.969], [10.131, 0.107, 7.538], [10.202, 5.732, 6.612], [8.173, 4.45, 13.507], [7.892, 6.78, 5.899], [8.597, 5.654, 6.843], [3.987, 2.076, 7.126], [8.492, 9.428, 5.661], [9.425, 5.758, 10.628], [0.007, 4.488, 10.628], [3.661, 6.289, 9.938], [9.885, 3.14, 9.974], [5.31, 1.259, 6.758], [0.48, 10.253, 5.102], [3.513, 1.954, 9.741], [3.064, 2.584, 8.324], [1.418, 10.269, 9.51], [3.154, 6.499, 12.641], [2.675, 5.5, 8.959], [3.82, 6.397, 14.133], [3.736, 8.744, 16.338], [8.998, 10.238, 18.1], [5.278, 3.605, 19.008], [1.992, 9.613, 21.84], [0.393, 8.127, 18.791], [6.963, 9.785, 17.72], [0.32, 5.754, 20.038], [8.991, 9.613, 21.838], [3.642, 1.632, 16.562], [2.007, 7.076, 19.534], [3.742, 9.286, 23.653], [3.523, 10.248, 15.91], [5.286, 5.676, 14.122], [1.532, 0.721, 17.562], [1.988, 1.64, 21.638], [0.364, 9.52, 17.253], [3.705, 5.667, 19.965], [3.617, 8.237, 19.602], [5.491, 4.361, 21.839], [7.586, 2.839, 19.272], [8.992, 4.365, 21.842], [5.294, 7.222, 19.564], [5.477, 0.868, 17.756], [3.741, 1.594, 23.593], [0.24, 6.846, 23.603], [3.743, 10.726, 22.122], [1.953, 5.614, 18.057], [7.242, 6.845, 23.598], [1.992, 4.364, 21.837], [8.999, 5.395, 18.172], [7.223, 0.432, 19.894], [3.78, 0.795, 20.0], [5.646, 1.722, 19.552], [0.244, 4.035, 23.652], [6.912, 8.365, 19.201], [5.491, 8.14, 23.229], [0.24, 10.728, 22.123], [0.283, 2.056, 16.088], [7.24, 4.035, 23.654], [5.089, 1.68, 15.074], [0.24, 9.288, 23.652], [8.989, 1.641, 21.642], [0.287, 0.289, 20.011], [3.794, 4.569, 18.064], [5.37, 5.993, 17.892], [5.166, 8.575, 17.13], [7.084, 4.555, 18.38], [0.16, 4.315, 18.474], [8.991, 8.141, 23.229], [8.992, 6.892, 21.644], [3.743, 6.844, 23.601], [5.491, 2.889, 23.228], [5.489, 1.64, 21.642], [0.241, 1.594, 23.595], [1.903, 1.459, 19.536], [7.24, 9.286, 23.653], [10.394, 8.167, 15.851], [5.489, 6.888, 21.645], [0.384, 2.843, 19.787], [8.991, 2.889, 23.228], [1.99, 8.142, 23.232], [9.613, 2.456, 17.682], [7.087, 5.801, 19.976], [0.242, 5.48, 22.129], [5.492, 9.611, 21.836], [3.742, 5.478, 22.127], [7.242, 1.593, 23.599], [9.11, 1.419, 19.39], [7.242, 5.476, 22.127], [1.99, 6.892, 21.648], [1.992, 2.889, 23.224], [7.243, 10.727, 22.125], [3.741, 4.035, 23.652], [6.897, 5.932, 12.494], [6.088, 3.65, 14.824], [10.239, 2.899, 14.297], [8.916, 7.242, 19.444], [0.091, 5.514, 14.234], [2.831, 2.787, 18.269], [1.964, 3.73, 13.83], [3.133, 2.949, 12.226], [6.339, 6.929, 15.904], [6.212, 9.437, 11.828], [7.067, 4.777, 16.349], [7.425, 7.428, 13.902], [1.018, 6.322, 16.043], [7.823, 8.273, 16.648], [2.184, 2.16, 15.294], [5.482, 9.863, 13.742], [0.666, 4.117, 16.537], [8.746, 9.102, 14.743], [4.371, 3.681, 16.347], [4.091, 7.739, 15.008]]}, "notes_on_the_results": {"known_limit": "Where our DFT code holds a lanthanide's 4f shell in the core, it uses pslibrary's PAW files with an added f projector. That projector was set by agreement with VASP, so a repeat in VASP isn't wholly independent. "}, "run_times": ["melt and quench of 2 cells with the learned potential PET-MAD, 64 runs (164 atoms): 2,140 to 5,360 s each on 4 vCPUs (AMD EPYC, Intel Xeon).", "r²SCAN relaxation in our DFT code, 128 runs (164 atoms): 125 to 1,209 s each on 16 vCPUs (AMD EPYC, Intel Xeon).", "HSE06 single point in our DFT code, 4 runs (164 atoms): 485 to 1,834 s each on 16 vCPUs (AMD EPYC, Intel Xeon)."]}